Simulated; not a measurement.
{"formula": "Cu2Au5Zn", "space_group": "I4/mmm", "property": "optical response and colour of a metal", "method": {"name": "r²SCAN", "program": "dft", "known_error": "In our tests on 21 metals, its reflectance near 633 nm missed the measured one by 4 percentage points in the median, but by 19 to 28 in copper, TiN and AuAl₂, and in an earlier test by 38 in VN."}, "notes": ["The spectrum is that of independent particles, without local fields or spin–orbit coupling. The free electrons' damping isn't calculated, but taken as 0.1 eV. The transitions between bands are smeared by 0.1 eV, and their lifetimes, which would smooth peaks and dips, are left out.", "A reflectance is a flat surface's at normal incidence, and the colour is that of its mirror reflection in daylight. They and ε are means over polarisations. The film is free-standing and has that mean ε, and the sunlight is AM1.5G. The sphere is far smaller than the wavelength, and a value for a range is a mean over photon energy.", "r²SCAN puts the filled d bands of Cu and Au too high, so any transitions from them begin too low, in a true metal by some tenths of an eV.", "The lowest plasmon is taken as the first energy at which ε₁ rises through zero with an ε₂ under 2, or under 5 if that zero is sharp."], "values": {"unscreened_plasma_energy_of_free_electrons_eV": 7.69, "least_unscreened_plasma_energy_over_polarisations_eV": 7.6, "polarisation_of_plasmon_and_onset": "none, as they are those of the mean ε", "lowest_plasmon_eV": null, "interband_onset_eV": null, "reflectance_percent": {"450 nm": 47, "550 nm": 62, "633 nm": 78, "650 nm": 82}, "permittivity_at_633_nm": {"ε1": -11, "ε2": 5.6}, "interband_ε2": {"0.5 eV": 83, "0.75 eV": 29, "1 eV": 15, "1.25 eV": 8.3, "1.5 eV": 5.5, "2 eV": 5.2, "3 eV": 8.4, "5 eV": 5.0}, "plasmonic_quality_−ε1/ε2_at_633_nm": 2.0, "colour_CIELAB": {"L*": 84, "a*": 4, "b*": 15, "C*": 16}, "sunlight_absorbed_by_an_opaque_piece_percent": 22, "daylight_through_a_10_nm_film_percent": 45, "width_of_hyperbolic_range_eV": 0.0, "absorption_of_a_small_sphere_in_water_um2_per_um3": {"400 to 700 nm": 28, "700 to 1350 nm": 1.4}, "mean_interband_ε2_from_800_to_2500_nm": 22}, "structure": {"cell": {"a": 5.7, "c": 7.733}, "sites": [["Cu", "4c", 0, 0.5, 0], ["Au", "2a", 0, 0, 0], ["Au", "8f", 0.25, 0.25, 0.25], ["Zn", "2b", 0, 0, 0.5]], "relaxed_in": "r²SCAN", "starting_structure": "a calculated one from the Alexandria database"}, "ground_state": {"method": "r²SCAN", "program": "dft", "energy_above_hull_meV_per_atom": 37, "magnetic_order": "none"}, "notes_on_the_results": {"notes": ["The free electrons' plasma energy is 7.69 eV (7.6 across c and 7.9 along c). The mean ε₁ first rises through zero at 6.28 eV, but with an ε₂ of 4.2 that is too damped to count as a plasmon. With such a loss a zero counts only if its width is under a fifth of its energy, and this one's width is more than that energy. The mean ε has no plasmon up to 22 eV.", "Up to 8 eV, the mean ε₂ of the transitions between bands has a local peak of 8.9 at 3.2 eV. It is already over 1 at 0.3 eV, the lowest energy that is looked at, so no onset is given.", "The absorption of a small sphere of it in water has no strong, clear peak between 0.5 and 5 eV, but rises to 78 μm² per μm³ by 5 eV. The sphere's plasmon needs ε₁ near −3.5 and a small ε₂.", "From 6.68 eV to 7.04 eV, ε₁ is negative for one polarisation and positive for another, and that is the widest of several such stretches. But to count as hyperbolic it has to be larger in size than ε₂ in both, and no such range is 0.05 eV wide. Within that stretch it comes nearest at 6.92 eV, where ε is 0.06 + 4.0i across c and −0.06 + 4.1i along c."]}, "run_times": {"this_property": ["r²SCAN single point with independent-particle optics (8 atoms, 8×8×8 k-mesh, 113 bands, k·p interpolation between the k-points): 99 s on 4 vCPUs (AMD EPYC)."]}}